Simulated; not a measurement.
{"formula": "Mg2Rh5PtB2", "space_group": "P4/mbm", "property": "Bader charges", "method": {"name": "r²SCAN, with Bader's analysis of the density", "program": "our DFT code", "known_error": "In our tests on over 100 crystals, our DFT code's and VASP's mean charges of an element differed by 0.01 e in the median, and by about 0.3 e at most, in perchlorates, where our DFT code's match a calculation with all the electrons."}, "notes": ["Sites are numbered by element in the order of the structure's list, and are given only where an element's atoms differ by 0.05 e or more.", "A Bader charge is not an oxidation state: in a salt it's usually smaller, and in an alloy it also counts how the atoms share the space.", "Our own script averages the atoms' charges, and gives any maximum of the density on a bond between two like atoms of a non-metal or metalloid to those atoms.", "Electrons between the atoms, as in an electride, count as an atom's unless the density has a maximum there.", "The values leave out spin–orbit coupling."], "structure": {"cell": {"a": 9.574, "c": 2.881}, "sites": [["Mg", "4g", 0.1777, 0.6777, 0], ["Rh", "2c", 0, 0.5, 0.5], ["Rh", "8j", 0.0714, 0.225, 0.5], ["Pt", "2a", 0, 0, 0], ["B", "4g", 0.3771, 0.8771, 0]], "relaxed_in": "r²SCAN", "starting_structure": "a calculated one from the Alexandria database"}, "values": {"mean_charges_e": {"Mg": 1.63, "Rh": -0.57, "Pt": -0.51, "B": 0.04}, "charges_of_unlike_sites_e": {"Rh1": -0.62, "Rh2": -0.55}, "mean_basin_volumes_Å3": {"Mg": 5.5, "Rh": 17.9, "Pt": 17.7, "B": 7.0}}, "ground_state": {"method": "r²SCAN", "program": "our DFT code", "energy_above_hull_meV_per_atom": 23, "magnetic_order": "none"}, "run_times": {"this_property": ["Our DFT code, r²SCAN single point with Bader charges (20 atoms, 324 k-points): 23 s on 16 vCPUs (AMD EPYC)."]}}